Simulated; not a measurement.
{"formula": "Ag2HgSiTe4", "space_group": "I-42m", "property": "surface energy and band edges", "of": {"face": "(0 0 1)", "termination": "half a plane of Ag, with 2 Te at 1.61 Å beneath it as cut"}, "method": {"name": "r²SCAN+rVV10 on a slab, with HSE06 for the band edges that are marked so", "program": "dft", "known_error": "In our tests on ten faces, ionisation energies were on average 0.4 eV off in HSE06 and 0.8 in r²SCAN, and up to 1.1 and 1.7 too low (MgO), and seven faces' affinities 0.3 and 0.4 eV off on average, and up to 0.9 and 1.2; the surface energy is untested."}, "notes": ["The cut leaves half of one plane on each side, and a face that ends in a whole plane can have very different values.", "The cut breaks 10.2 Ag–Te (2.75 Å) bonds per nm², for the two new faces together.", "The slab is bare and stoichiometric. A learned potential (PET-OMat) chose its cut and starting positions, from which r²SCAN+rVV10 relaxed it, with its middle held. A reconstruction may have been missed.", "The remaining notes are on the crystal's structure and ground state.", "r²SCAN+rVV10 puts Cu's and Ag's filled d levels too high, so such a compound's gap is typically 0.6 to 1.1 eV too narrow, and can close.", "With spin–orbit coupling a gap in r²SCAN+rVV10 is usually too narrow, so it needn't be nearer the real one than the gap without."], "caution": "Some of these results are doubtful; see the notes after them.", "values": {"surface_energy_J_per_m2": 0.34, "ionisation_energy_eV": 4.75, "electron_affinity_eV": 4.53, "ionisation_energy_hse06_eV": 4.97, "electron_affinity_hse06_eV": 4.29, "gap_at_face_eV": 0.23, "tensile_surface_stress_averaged_over_directions_N_per_m": 0.3, "outer_atoms_move_out_from_slab_middle_A": {"Ag": -1.32}}, "structure": {"cell": {"a": 6.278, "c": 12.58}, "sites": [["Ag", "4d", 0, 0.5, 0.25], ["Hg", "2a", 0, 0, 0], ["Si", "2b", 0, 0, 0.5], ["Te", "8i", 0.2271, 0.2271, 0.378]], "relaxed_in": "r²SCAN+rVV10", "starting_structure": "a calculated one, made by putting other elements into a structure from the Materials Project or the Crystallography Open Database and relaxing it with the learned potential PET-OMat", "slab": {"atoms": 32, "thickness_A": 25.2, "surface_cell": {"a": 6.28, "b": 6.28, "gamma": 90.0}}}, "ground_state": {"method": "r²SCAN+rVV10", "program": "dft", "energy_above_hull_meV_per_atom": 15, "magnetic_order": "none"}, "notes_on_the_results": {"notes": ["Relaxing moves Ag atoms by up to 1.3 Å, so the values are of a face that has rearranged, and may no longer end as it was cut.", "The values leave out spin–orbit coupling, which takes the crystal's gap from 0.23 to 0.00 eV, and can move both band edges. If it inverts the bands, the real face may have states that cross the gap."]}, "run_times": {"this_property": ["The learned potential PET-OMat, first guess at the structure, which DFT may not use (8 atoms): 7 s on 4 vCPUs (Intel Xeon).", "The learned potential PET-OMat, screening and relaxations of candidate slabs, 3 runs (at most 128 atoms): from 40 s (1 face) to 6.9 min (13 faces) on 16 vCPUs, summing to 9.0 min.", "r²SCAN+rVV10 relaxation in a fixed cell, 5 runs (cell with vacuum): from 28 s (24 atoms, 16 k-points, 5 steps) to 1.9 min (48 atoms, 8 k-points, 7 steps) on 16 vCPUs (AMD EPYC), summing to 5.6 min.", "r²SCAN+rVV10 single point, 11 runs: from 24 s (32 atoms, 25 k-points, cell with vacuum) to 6.0 min (80 atoms, 28 k-points, cell with vacuum) on 16 vCPUs (AMD EPYC), summing to 19 min.", "r²SCAN+rVV10 single point, 6 runs: from 31 s (8 atoms, 160 k-points) to 48 s (16 atoms, 80 k-points) on 4 vCPUs, summing to 4.1 min.", "r²SCAN+rVV10 single point with band energies, 2 runs (bands at 16 k-points, cell with vacuum): 51 s (32 atoms, 25 k-points) and 2.3 min (40 atoms, 16 k-points) on 16 vCPUs (AMD EPYC).", "r²SCAN+rVV10 single point with band energies (8 atoms, 75 k-points, bands at 1 k-point): 9 s on 4 vCPUs (AMD EPYC).", "HSE06 single point with band energies, 2 runs (8 atoms, 75 k-points): 30 s (bands at 3 k-points) and 41 s (bands at 2 k-points) on 16 vCPUs (AMD EPYC).", "HSE06 single point, 3 runs: from 1.7 min (8 atoms, 75 k-points) to 20 min (24 atoms, 6 k-points, cell with vacuum) on 16 vCPUs, summing to 32 min.", "Together these used 19 vCPU-hours.", "These runs were for 4 cuts of its faces together."]}}